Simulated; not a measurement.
{"formula": "CaGe(PO4)2", "space_group": "C2/c", "property": "band gap", "method": {"name": "HSE06, without phonons or spin–orbit coupling, but for the values that name the coupling", "program": "dft"}, "notes": ["Coordinates of k are in the reciprocal axes of the conventional cell."], "structure": {"cell": {"a": 15.698, "b": 5.083, "c": 7.779, "beta": 116.88}, "sites": [["Ca", "4e", 0, 0.6704, 0.25], ["Ge", "4c", 0.25, 0.25, 0], ["P", "8f", 0.1423, 0.2366, 0.256], ["O", "8f", 0.0444, 0.2775, 0.0924], ["O", "8f", 0.1433, 0.0293, 0.858], ["O", "8f", 0.161, 0.4663, 0.4025], ["O", "8f", 0.2259, 0.2292, 0.2069]], "relaxed_in": "r²SCAN", "starting_structure": "a measured one from the Crystallography Open Database"}, "values": {"band_gap_eV": 6.44, "gap_type": "indirect", "valence_top_at": "zone-boundary point k = (1, 0, 0)", "conduction_bottom_at": "Γ", "least_direct_gap_eV": 6.67, "least_direct_gap_at": "zone-boundary point k = (1, 0, 0)", "band_gap_with_spin_orbit_eV": 6.44}, "ground_state": {"method": "r²SCAN", "program": "dft", "energy_above_hull_meV_per_atom": 0, "band_gap_eV": 5.23, "magnetic_order": "none"}, "notes_on_the_results": {"notes": ["Spin–orbit coupling doesn't change the gap in r²SCAN on this structure, and so is taken not to change HSE06's."], "on_the_method": {"known_error": "In our tests on 19 crystals other than halides to which it gave over 6 eV, HSE06 missed the measured gap, mostly an edge of absorption, by 0.65 eV on average, and was usually too narrow."}}, "run_times": {"this_property": ["HSE06 single point with band energies (24 atoms, 30 k-points, bands at 1 k-point): 86 s on 16 vCPUs (AMD EPYC).", "r²SCAN+SOC single point with band energies (24 atoms, 36 k-points, with a search for the band edges): 4.9 min on 16 vCPUs (AMD EPYC).", "Together these used 1.7 vCPU-hours.", "Of these, the runs added for a study of the band edges with spin–orbit coupling used 78 vCPU-minutes."]}}